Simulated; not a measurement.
{"material": "amorphous SiO₂/largely crystalline HfO₂ with an oxide layer of 75% V and 25% Nb", "family": "dipole layers between amorphous silica and largely crystalline hafnia", "design": {"dopant": "V", "codopant": "Nb", "share": 25}, "added_cations_1e14_per_cm2": {"Nb": 1.81, "V": 5.44}, "method": "Learned potentials made this structure. NEP89 quenched the two films, and PET-MAD relaxed them, and then, with every mass set to 25 u, melted the middle of the stack at 5000 K, held it at 3200 K for 4.5 ps, cooled it to 1400 K in 9 ps and then to 100 K, and relaxed it. r²SCAN at 500 eV (PAW, Γ point, dipole correction) then relaxed it for up to 12 steps, towards 0.12 eV/Å. Atoms tagged 0 stayed where the potentials put them, and those tagged 2 moved as one body. The undoped stacks' and crystalline oxides' values were calculated beforehand in the DFT code, with the same PAW files. A threshold shift is the vacuum step of a blank, which is the same stack with a layer of HfO₂, less this stack's.", "check_against_measurements": "This method missed its check: for six elements, differences between mean shifts were 0.32 V off, where 0.25 was allowed and predicting no change gives 0.44. That supports a large change's direction, and not its size. The other quantities are unchecked. No measured shift was compared for Nb. No measured shift was compared for V.", "limits": "There is no silicon channel, gate metal or fixed charge, and the layer was put at the interface by hand. The potentials have no explicit long-range electrostatics. PET-MAD's energies favour large dipoles more than r²SCAN's do, so it probably exaggerates differences between layers. The slab's free faces can set its gap. The melt's height is fixed by an assumed volume for each oxide, which the added thickness mostly repeats.", "note": "This is one small glass. Its step scatters from glass to glass by 0.6 to 1.2 V, depending on the layer, so only the mean of many is a prediction. A state's shares are as the DFT code divides it among the atoms, and another division would give other shares.", "zero_of_the_shifts": "The blank only adds HfO₂ to HfO₂, which should shift nothing, yet its vacuum step lies 0.26 ± 0.05 V from that of the stack with no layer, for an unknown cause. So the zero of these shifts is unsure by about that much, and those from the blank were mostly more negative than the measured ones.", "threshold_shift_of_all_cells_V": {"mean": -0.271, "standard_error": 0.072, "cells": 125, "mean_from_the_stack_with_no_layer": -0.012}, "r2SCAN": {"vacuum_step_hafnia_less_silica_eV": -1.698, "slab_gap_eV": 2.322, "highest_filled_state_shares": {"Si": 0.0, "O": 0.95, "Hf": 0.04, "V": 0.0, "Nb": 0.0}, "lowest_empty_state_shares": {"Si": 0.0, "O": 0.28, "Hf": 0.01, "V": 0.65, "Nb": 0.06}, "threshold_shift_V": -0.704, "largest_force_left_eV_per_angstrom": 0.099, "dopants": {"Nb": {"effective_coordination_number": 4.98, "oxygen_bond_angstrom": 1.931, "share_of_its_oxygens_on_Si": 0.18, "share_of_its_oxygens_on_Hf": 0.55}, "V": {"effective_coordination_number": 3.49, "oxygen_bond_angstrom": 1.714, "share_of_its_oxygens_on_Si": 0.17, "share_of_its_oxygens_on_Hf": 0.48}}, "Si_O_Si_bridges": 44, "oxygens_on_one_Si": 8, "O_O_bonds": 0}, "structure_from_the_learned_potentials": {"cell_angstrom": [10.5, 10.5, 30.0], "elements": "Si O O O O O Si Si Si O O Si O O O O Si O Si O O Si Si O O O Si O O Si O O Si Si O Si O Si O O Si Si Si O O O O O Si O O O O O O O O O Si O O O Si O Si O Si O O O Si O Hf Hf Hf O O O O O O O O O O O O Hf Hf Hf O O Hf Hf Hf O Hf Hf O Hf Hf O O O O O Hf O O O Hf Hf O Hf O O O Hf O Hf O O O O O O O O Hf O O O O O O Hf Hf Hf O Hf O O O O V O O O O O V O O O O V O O O V O V V Nb Nb O O O O O O O", "tags": "1110001011101001010110000001010001111000110010010101001010110110100101012222112221122111111211222121212111221111211122122111122222122121222111221111111111111111111111111111", "positions_angstrom": [[9.242, 5.734, 11.271], [9.015, 4.978, 9.871], [4.883, 9.874, 10.154], [1.648, 9.165, 5.706], [3.771, 7.743, 5.329], [7.476, 1.032, 5.97], [1.272, 2.079, 13.06], [8.667, 5.42, 8.383], [7.729, 9.455, 14.352], [0.377, 1.848, 14.409], [6.441, 3.843, 10.984], [5.131, 8.196, 6.116], [1.368, 0.566, 12.488], [7.151, 5.95, 8.263], [3.136, 3.356, 7.272], [8.628, 7.21, 11.041], [9.757, 3.975, 6.36], [6.14, 9.938, 14.477], [4.71, 3.02, 7.244], [0.75, 3.089, 11.891], [1.699, 4.234, 9.543], [0.182, 9.459, 6.323], [2.316, 7.725, 6.025], [6.136, 0.165, 7.992], [9.752, 8.157, 5.985], [8.655, 4.036, 7.549], [6.038, 0.501, 6.432], [2.114, 9.532, 10.608], [9.465, 2.635, 5.555], [1.397, 4.421, 11.147], [4.958, 1.707, 6.306], [1.26, 6.576, 5.606], [10.224, 6.617, 6.17], [3.663, 9.061, 10.832], [3.763, 0.944, 15.064], [5.602, 2.62, 10.314], [10.274, 1.037, 16.784], [5.891, 5.716, 7.274], [1.317, 1.88, 8.573], [0.708, 3.971, 7.077], [6.332, 10.393, 9.609], [3.798, 3.512, 12.459], [0.189, 0.71, 8.732], [9.818, 6.382, 7.742], [7.764, 9.002, 12.801], [0.458, 9.828, 7.898], [9.933, 0.17, 5.607], [6.553, 1.318, 10.34], [9.016, 1.282, 6.323], [6.142, 5.773, 17.176], [6.062, 6.858, 6.1], [10.453, 0.573, 10.28], [9.345, 1.273, 7.944], [4.539, 5.926, 8.165], [3.683, 7.626, 10.036], [2.402, 7.455, 7.635], [10.084, 9.142, 11.696], [9.585, 5.311, 5.432], [0.784, 10.148, 11.308], [2.857, 4.685, 11.826], [4.741, 8.423, 7.686], [3.927, 9.202, 12.459], [10.444, 0.446, 15.241], [5.104, 2.772, 8.788], [8.509, 8.775, 11.384], [5.697, 9.625, 5.609], [1.774, 3.389, 8.143], [0.363, 5.638, 11.474], [5.662, 4.224, 6.674], [5.102, 4.042, 13.259], [3.788, 7.325, 8.442], [7.599, 9.47, 10.177], [4.376, 4.418, 24.231], [7.876, 9.671, 24.25], [6.125, 1.754, 23.135], [7.876, 0.639, 22.857], [2.554, 9.698, 17.606], [9.558, 9.792, 20.914], [6.127, 8.376, 24.619], [4.376, 3.165, 22.647], [7.879, 8.42, 22.664], [8.512, 9.611, 18.591], [2.658, 7.281, 20.966], [6.123, 5.566, 24.664], [6.122, 0.32, 24.671], [4.464, 7.501, 19.091], [6.09, 2.066, 21.086], [2.788, 6.279, 19.162], [4.524, 8.837, 20.567], [6.112, 5.966, 19.281], [6.182, 7.352, 20.982], [4.376, 0.638, 22.849], [9.532, 5.8, 19.29], [0.829, 3.395, 20.496], [4.375, 9.673, 24.246], [0.875, 0.639, 22.85], [0.875, 4.42, 24.237], [7.764, 3.276, 20.566], [4.378, 8.418, 22.663], [9.595, 0.637, 19.378], [7.874, 4.418, 24.235], [7.859, 8.286, 15.459], [2.625, 0.322, 24.667], [9.34, 3.613, 16.272], [0.809, 9.982, 19.207], [2.464, 4.552, 20.455], [2.627, 7.008, 23.144], [9.622, 3.126, 24.61], [9.629, 1.984, 20.984], [7.795, 4.682, 19.087], [4.419, 3.457, 20.468], [0.801, 8.478, 20.604], [9.628, 8.379, 24.62], [7.911, 8.63, 20.512], [3.017, 1.751, 17.624], [3.479, 8.634, 15.288], [7.876, 5.894, 22.851], [9.625, 1.757, 23.139], [7.174, 4.9, 14.791], [9.627, 7.01, 23.145], [2.627, 5.567, 24.664], [5.142, 2.428, 18.861], [7.879, 7.252, 18.949], [9.54, 7.216, 20.985], [2.652, 1.956, 20.789], [2.627, 3.127, 24.602], [0.871, 3.166, 22.653], [9.626, 0.322, 24.671], [2.626, 1.756, 23.133], [7.875, 3.167, 22.65], [4.794, 3.403, 16.184], [9.625, 5.567, 24.665], [0.877, 5.891, 22.851], [4.572, 6.038, 15.106], [0.876, 8.417, 22.663], [8.762, 8.177, 17.195], [0.875, 9.673, 24.246], [6.126, 7.009, 23.143], [6.124, 3.124, 24.604], [0.494, 2.922, 17.096], [2.387, 7.113, 17.195], [0.407, 4.358, 18.555], [4.377, 5.892, 22.846], [2.626, 8.379, 24.617], [1.892, 8.625, 16.557], [1.138, 9.868, 15.142], [4.29, 0.073, 19.369], [0.151, 8.489, 16.96], [9.653, 4.498, 20.822], [4.351, 4.946, 18.975], [5.599, 5.043, 15.758], [8.956, 10.482, 14.69], [6.186, 0.377, 17.578], [2.071, 3.376, 15.937], [2.772, 2.644, 13.407], [3.447, 2.369, 16.135], [6.057, 4.6, 20.831], [9.874, 5.611, 14.595], [9.124, 6.152, 17.101], [6.057, 0.965, 19.042], [7.827, 1.721, 19.175], [8.818, 5.129, 15.656], [6.923, 3.992, 12.723], [4.272, 9.822, 14.256], [2.45, 0.526, 19.351], [0.795, 1.93, 18.981], [4.276, 2.488, 11.269], [0.789, 6.961, 19.242], [6.34, 9.89, 20.326], [8.363, 5.001, 12.406], [2.576, 9.731, 20.799], [7.435, 2.568, 13.136]]}, "structure_after_r2SCAN": {"cell_angstrom": [10.5, 10.5, 30.0], "elements": "Si O O O O O Si Si Si O O Si O O O O Si O Si O O Si Si O O O Si O O Si O O Si Si O Si O Si O O Si Si Si O O O O O Si O O O O O O O O O Si O O O Si O Si O Si O O O Si O Hf Hf Hf O O O O O O O O O O O O Hf Hf Hf O O Hf Hf Hf O Hf Hf O Hf Hf O O O O O Hf O O O Hf Hf O Hf O O O Hf O Hf O O O O O O O O Hf O O O O O O Hf Hf Hf O Hf O O O O V O O O O O V O O O O V O O O V O V V Nb Nb O O O O O O O", "tags": "1110001011101001010110000001010001111000110010010101001010110110100101012222112221122111111211222121212111221111211122122111122222122121222111221111111111111111111111111111", "positions_angstrom": [[9.244, 5.716, 11.266], [9.017, 4.971, 9.865], [4.782, 9.889, 10.116], [1.648, 9.165, 5.706], [3.771, 7.743, 5.329], [7.476, 1.032, 5.97], [1.203, 2.04, 12.876], [8.667, 5.42, 8.383], [7.374, 9.513, 14.184], [0.116, 1.773, 14.044], [6.371, 3.847, 10.998], [5.131, 8.196, 6.116], [1.462, 0.528, 12.344], [7.151, 5.95, 8.263], [3.136, 3.356, 7.272], [8.606, 7.184, 11.066], [9.757, 3.975, 6.36], [5.83, 10.091, 14.28], [4.71, 3.02, 7.244], [0.747, 3.069, 11.708], [1.731, 4.291, 9.496], [0.182, 9.459, 6.323], [2.316, 7.725, 6.025], [6.136, 0.165, 7.992], [9.752, 8.157, 5.985], [8.655, 4.036, 7.549], [6.038, 0.501, 6.432], [1.992, 9.41, 10.51], [9.465, 2.635, 5.555], [1.401, 4.448, 11.086], [4.958, 1.707, 6.306], [1.26, 6.576, 5.606], [10.224, 6.617, 6.17], [3.568, 9.04, 10.78], [3.366, 0.976, 15.096], [5.566, 2.604, 10.317], [9.982, 1.111, 16.459], [5.891, 5.716, 7.274], [1.317, 1.88, 8.573], [0.708, 3.971, 7.077], [6.263, 10.373, 9.6], [3.742, 3.499, 12.436], [0.189, 0.71, 8.732], [9.818, 6.382, 7.742], [7.515, 8.968, 12.677], [0.458, 9.828, 7.898], [9.933, 0.17, 5.607], [6.49, 1.284, 10.371], [9.016, 1.282, 6.323], [5.666, 5.726, 16.866], [6.062, 6.858, 6.1], [10.406, 0.548, 10.266], [9.345, 1.273, 7.944], [4.539, 5.926, 8.165], [3.681, 7.591, 10.034], [2.402, 7.455, 7.635], [9.958, 9.187, 11.741], [9.585, 5.311, 5.432], [0.721, 10.084, 11.265], [2.838, 4.698, 11.814], [4.741, 8.423, 7.686], [3.754, 9.172, 12.398], [10.123, 0.466, 14.958], [5.104, 2.772, 8.788], [8.408, 8.755, 11.352], [5.697, 9.625, 5.609], [1.774, 3.389, 8.143], [0.367, 5.65, 11.455], [5.662, 4.224, 6.674], [5.028, 3.99, 13.288], [3.788, 7.325, 8.442], [7.532, 9.425, 10.11], [3.806, 4.379, 23.981], [7.306, 9.631, 23.999], [5.556, 1.714, 22.884], [7.306, 0.599, 22.607], [2.015, 9.784, 17.381], [8.987, 9.751, 20.714], [5.558, 8.337, 24.368], [3.807, 3.126, 22.396], [7.31, 8.38, 22.414], [7.981, 9.575, 18.378], [2.103, 7.256, 20.702], [5.554, 5.526, 24.414], [5.553, 0.28, 24.42], [3.903, 7.472, 18.826], [5.513, 2.032, 20.825], [2.225, 6.249, 18.905], [3.956, 8.794, 20.309], [5.561, 5.918, 18.986], [5.617, 7.307, 20.718], [3.806, 0.598, 22.599], [9.005, 5.753, 19.068], [0.304, 3.372, 20.286], [3.806, 9.633, 23.996], [0.306, 0.6, 22.6], [0.306, 4.38, 23.987], [7.198, 3.238, 20.315], [3.808, 8.378, 22.413], [9.021, 0.611, 19.214], [7.305, 4.378, 23.985], [7.408, 8.337, 15.294], [2.056, 0.283, 24.417], [9.3, 3.755, 15.829], [0.231, 9.952, 18.966], [1.94, 4.529, 20.251], [2.058, 6.968, 22.894], [9.053, 3.087, 24.36], [9.04, 1.962, 20.772], [7.268, 4.635, 18.834], [3.853, 3.426, 20.209], [0.238, 8.456, 20.359], [9.059, 8.339, 24.37], [7.337, 8.575, 20.268], [2.289, 2.0, 17.47], [3.208, 8.695, 15.183], [7.307, 5.854, 22.601], [9.055, 1.717, 22.888], [6.975, 4.975, 14.557], [9.058, 6.97, 22.895], [2.058, 5.527, 24.414], [4.585, 2.399, 18.582], [7.335, 7.204, 18.694], [8.976, 7.172, 20.732], [2.098, 1.929, 20.551], [2.057, 3.087, 24.352], [0.302, 3.126, 22.402], [9.057, 0.282, 24.421], [2.056, 1.716, 22.883], [7.306, 3.127, 22.399], [4.357, 3.525, 15.94], [9.056, 5.527, 24.414], [0.308, 5.851, 22.6], [4.33, 6.156, 14.702], [0.306, 8.377, 22.413], [8.301, 8.164, 17.002], [0.306, 9.634, 23.995], [5.557, 6.969, 22.893], [5.555, 3.085, 24.354], [0.258, 2.909, 16.926], [1.871, 7.145, 16.941], [-0.006, 4.368, 18.352], [3.808, 5.852, 22.596], [2.056, 8.339, 24.367], [1.401, 8.668, 16.315], [0.774, 9.821, 14.866], [3.721, 0.058, 19.141], [-0.318, 8.558, 16.719], [9.112, 4.455, 20.579], [3.787, 4.919, 18.694], [5.266, 5.078, 15.36], [8.613, 10.516, 14.501], [5.624, 0.322, 17.343], [1.686, 3.458, 15.571], [2.678, 2.618, 13.333], [3.027, 2.486, 15.954], [5.497, 4.563, 20.542], [9.633, 6.034, 14.426], [8.704, 6.143, 16.909], [5.48, 0.928, 18.8], [7.257, 1.668, 18.949], [8.635, 5.252, 15.374], [6.902, 3.981, 12.72], [3.95, 9.902, 14.165], [1.87, 0.498, 19.096], [0.191, 1.889, 18.821], [4.228, 2.481, 11.251], [0.228, 6.976, 18.98], [5.774, 9.842, 20.074], [8.402, 4.891, 12.369], [2.003, 9.704, 20.55], [7.367, 2.542, 13.119]]}, "run_times": ["melt and quench of 2 cells with the learned potential PET-MAD, 64 runs (172 atoms): 3,737 to 7,446 s each on 4 vCPUs (AMD EPYC, Intel Xeon).", "r²SCAN relaxation, 128 runs (172 atoms): 113 to 1,363 s each on 16 vCPUs (AMD EPYC, Intel Xeon).", "HSE06 single point, 4 runs (172 atoms): 660 to 1,230 s each on 16 vCPUs (AMD EPYC, Intel Xeon)."]}